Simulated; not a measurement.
{"material": "amorphous SiO₂/largely crystalline HfO₂ with an oxide layer of B, at 10.9×10¹⁴ cations/cm²", "family": "thinner and thicker dipole layers between amorphous silica and largely crystalline hafnia", "design": {"dopant": "B", "codopant": null, "share": 50, "cations": 12}, "added_cations_1e14_per_cm2": {"B": 10.88}, "method": "Learned potentials made this structure. NEP89 quenched the two films, and PET-MAD relaxed them, and then, with every mass set to 25 u, melted the middle of the stack at 5000 K, held it at 3200 K for 4.5 ps, cooled it to 1400 K in 9 ps and then to 100 K, and relaxed it. r²SCAN at 500 eV (PAW, Γ point, dipole correction) then relaxed it for up to 12 steps, towards 0.12 eV/Å. Atoms tagged 0 stayed where the potentials put them, and those tagged 2 moved as one body. The undoped stacks' and crystalline oxides' values were calculated beforehand in the DFT code, with the same PAW files. A threshold shift is the vacuum step of a blank, which is the same stack with a layer of HfO₂, less this stack's. The blank's layer has as many cations as this one. What HSE06 adds to the blank is taken from a blank with eight. No cell was tested for whether bonds still join the silica to the hafnia.", "check_against_measurements": "At this dose the method failed its check. With La, Al and Y, mean shifts from the blank were 0.37 V off, where predicting no shift gives 0.29, though the three came out in the measured order. From the stack with no layer, which wasn't the check's zero, they were 0.20 V off. The measured values were interpolated or scaled from other doses, and the other elements and quantities are unchecked at this one. No measured shift was compared for B.", "limits": "There is no silicon channel, gate metal or fixed charge, and the layer was put at the interface by hand. The potentials have no explicit long-range electrostatics. PET-MAD's energies favour large dipoles more than r²SCAN's do, so it probably exaggerates differences between layers. The slab's free faces can set its gap. The melt's height is fixed by an assumed volume for each oxide, which the added thickness mostly repeats.", "note": "This is one small glass. Its step scatters from glass to glass by 0.6 to 1.2 V, depending on the layer, so only the mean of many is a prediction. A state's shares are as the DFT code divides it among the atoms, and another division would give other shares.", "zero_of_the_shifts": "The blank only adds HfO₂ to HfO₂, which should shift nothing, yet its vacuum step lies 0.41 ± 0.05 V from that of the stack with no layer, for an unknown cause. So the zero of these shifts is unsure by about that much, and those from the blank were mostly more negative than the measured ones. This layer's mean shift is negative from the blank and positive from the stack with no layer, so the calculation doesn't show which way it moves a threshold.", "threshold_shift_of_all_cells_V": {"mean": -0.184, "standard_error": 0.105, "cells": 127, "mean_from_the_stack_with_no_layer": 0.22}, "r2SCAN": {"vacuum_step_hafnia_less_silica_eV": -1.816, "slab_gap_eV": 4.102, "highest_filled_state_shares": {"O": 0.93, "Si": 0.0, "Hf": 0.05, "B": 0.02}, "lowest_empty_state_shares": {"O": 0.38, "Si": 0.0, "Hf": 0.61, "B": 0.0}, "threshold_shift_V": -0.254, "largest_force_left_eV_per_angstrom": 0.105, "dopants": {"B": {"effective_coordination_number": 3.06, "oxygen_bond_angstrom": 1.377, "share_of_its_oxygens_on_Si": 0.19, "share_of_its_oxygens_on_Hf": 0.65}}, "Si_O_Si_bridges": 45, "oxygens_on_one_Si": 6, "O_O_bonds": 0}, "structure_from_the_learned_potentials": {"cell_angstrom": [10.5, 10.5, 30.0], "elements": "O O O Si O O Si Si O O O O O O Si O O Si Si O O O Si O O Si Si Si Si O O O Si Si O O O O O O O O O Si O Si O O O O O O Si Si Si O Si O Si O Si O O Si O Si Si O O O O O O O Hf Hf O O O Hf O O O Hf O Hf Hf O O O O Hf O Hf O O Hf O Hf O Hf O O Hf O Hf O O O O O O Hf O O O O Hf Hf Hf O O O O O Hf O Hf O O O Hf Hf Hf O O Hf O Hf O O O O O O O O O O O B O B O B B O B O O B B O O B B B O O O B O B O", "tags": "010101000100110001111001111100000010100001110011001100111000000011110011212111122111122221111111211112222122122221112211222111121211211221221121111111111111111111111111111111", "positions_angstrom": [[1.491, 1.993, 8.908], [3.275, 2.542, 12.597], [9.067, 2.102, 5.402], [4.829, 9.137, 11.94], [9.126, 8.83, 7.559], [3.924, 5.106, 11.899], [10.117, 4.784, 8.283], [3.852, 3.66, 6.571], [1.049, 8.034, 7.626], [4.554, 8.593, 10.446], [8.272, 7.332, 5.559], [5.706, 0.946, 8.129], [7.133, 2.225, 9.755], [0.329, 10.148, 9.135], [5.2, 6.271, 7.185], [8.322, 10.027, 5.364], [3.523, 3.583, 8.131], [0.726, 0.988, 9.929], [4.407, 3.724, 12.626], [4.712, 3.935, 14.197], [9.012, 9.54, 11.731], [2.605, 4.09, 5.658], [10.39, 8.672, 8.562], [1.716, 0.732, 11.211], [9.16, 6.972, 12.263], [7.092, 2.535, 11.345], [7.546, 10.122, 11.485], [9.783, 3.379, 10.99], [1.323, 4.971, 6.033], [8.034, 4.657, 5.756], [4.728, 7.453, 6.179], [4.507, 6.543, 8.633], [7.152, 0.854, 8.88], [3.943, 8.838, 6.475], [2.634, 6.93, 10.186], [4.949, 4.838, 6.481], [10.0, 4.546, 9.86], [9.481, 3.463, 7.579], [6.614, 1.457, 5.683], [8.233, 0.871, 7.661], [0.058, 4.29, 5.293], [7.323, 10.108, 9.863], [5.752, 3.217, 11.886], [3.748, 7.789, 9.314], [1.112, 4.947, 7.661], [1.286, 8.006, 6.014], [9.944, 1.851, 10.45], [3.744, 1.978, 10.165], [4.82, 10.1, 6.048], [6.773, 6.34, 7.446], [8.307, 3.564, 11.618], [10.078, 7.849, 9.933], [9.26, 3.594, 5.962], [5.319, 1.043, 6.538], [2.739, 2.951, 9.338], [2.235, 4.224, 10.19], [3.209, 1.302, 11.548], [9.29, 6.03, 7.644], [9.034, 8.709, 5.935], [0.013, 8.662, 5.285], [8.076, 6.075, 6.562], [2.578, 8.879, 5.625], [1.52, 6.485, 5.536], [8.101, 0.973, 6.038], [6.423, 9.19, 12.152], [2.589, 5.541, 11.06], [9.899, 8.204, 11.521], [0.796, 8.511, 12.255], [3.565, 8.89, 8.054], [4.25, 2.17, 6.142], [4.151, 0.107, 12.068], [7.367, 1.113, 12.086], [6.936, 5.348, 24.008], [2.571, 1.344, 20.551], [4.224, 5.585, 24.108], [4.792, 8.884, 20.46], [5.953, 8.962, 18.786], [2.602, 6.528, 21.095], [7.041, 0.241, 16.957], [4.341, 1.682, 24.148], [8.248, 0.234, 24.15], [0.746, 9.72, 14.329], [2.762, 7.55, 17.149], [9.494, 8.8, 20.124], [2.606, 2.896, 18.771], [7.006, 7.276, 23.322], [1.442, 3.541, 22.539], [5.302, 7.298, 24.541], [0.022, 3.465, 24.127], [8.479, 10.45, 19.415], [9.448, 3.302, 16.725], [4.146, 5.366, 20.366], [2.941, 8.834, 19.502], [2.356, 0.164, 18.821], [8.392, 1.292, 21.764], [7.753, 3.907, 20.991], [9.598, 9.056, 23.943], [0.021, 4.953, 22.018], [9.226, 5.458, 20.338], [4.256, 0.581, 18.509], [0.386, 0.184, 16.006], [8.065, 8.034, 24.715], [8.351, 6.158, 22.177], [9.214, 5.085, 23.702], [5.731, 1.932, 22.715], [9.672, 1.36, 20.189], [2.755, 2.092, 23.066], [4.934, 5.372, 22.293], [0.425, 10.304, 20.686], [2.37, 4.998, 23.545], [3.019, 10.474, 24.307], [8.523, 8.989, 22.233], [6.426, 3.854, 22.56], [5.948, 0.096, 20.739], [3.404, 9.485, 21.999], [5.536, 3.859, 20.342], [10.297, 6.745, 24.188], [4.214, 8.912, 23.777], [6.245, 0.532, 18.737], [7.602, 3.746, 17.262], [4.671, 3.632, 24.622], [5.532, 10.493, 24.268], [8.059, 3.272, 23.606], [9.877, 3.298, 19.6], [2.746, 3.74, 20.924], [1.56, 7.179, 19.322], [3.834, 8.772, 15.395], [9.425, 1.777, 23.484], [9.165, 9.988, 16.288], [0.246, 0.328, 24.095], [7.345, 4.918, 18.943], [6.748, 7.169, 18.157], [6.868, 0.092, 22.642], [0.821, 3.59, 18.177], [5.348, 6.927, 20.074], [2.917, 7.326, 24.003], [1.728, 0.196, 22.574], [0.136, 7.191, 20.884], [1.334, 6.803, 22.796], [5.839, 8.746, 22.374], [0.34, 1.919, 21.967], [7.578, 8.39, 16.889], [0.876, 8.772, 22.911], [0.4, 5.481, 18.892], [6.686, 5.18, 14.463], [8.456, 6.7, 14.535], [2.142, 7.847, 14.057], [3.175, 5.834, 18.574], [1.15, 3.738, 16.229], [1.414, 5.758, 12.161], [3.738, 6.622, 17.571], [7.63, 5.719, 16.581], [7.897, 9.701, 16.7], [0.639, 1.231, 18.088], [5.843, 4.178, 14.903], [0.053, 3.019, 15.867], [10.138, 5.328, 13.666], [0.497, 4.907, 12.674], [6.168, 3.425, 15.993], [8.353, 7.182, 19.539], [6.871, 3.775, 19.825], [3.437, 8.259, 14.184], [7.053, 2.569, 18.92], [0.333, 8.578, 18.663], [1.19, 8.718, 13.547], [2.718, 2.621, 20.1], [7.595, 5.892, 15.206], [0.071, 1.913, 15.116], [0.345, 3.643, 12.176], [2.207, 9.838, 16.817], [9.241, 6.344, 13.476], [4.276, 8.199, 13.122], [2.937, 8.735, 16.426], [5.013, 6.572, 17.234]]}, "structure_after_r2SCAN": {"cell_angstrom": [10.5, 10.5, 30.0], "elements": "O O O Si O O Si Si O O O O O O Si O O Si Si O O O Si O O Si Si Si Si O O O Si Si O O O O O O O O O Si O Si O O O O O O Si Si Si O Si O Si O Si O O Si O Si Si O O O O O O O Hf Hf O O O Hf O O O Hf O Hf Hf O O O O Hf O Hf O O Hf O Hf O Hf O O Hf O Hf O O O O O O Hf O O O O Hf Hf Hf O O O O O Hf O Hf O O O Hf Hf Hf O O Hf O Hf O O O O O O O O O O O B O B O B B O B O O B B O O B B B O O O B O B O", "tags": "010101000100110001111001111100000010100001110011001100111000000011110011212111122111122221111111211112222122122221112211222111121211211221221121111111111111111111111111111111", "positions_angstrom": [[1.491, 1.993, 8.908], [3.291, 2.552, 12.616], [9.067, 2.102, 5.402], [4.816, 9.144, 11.922], [9.126, 8.83, 7.559], [3.933, 5.107, 11.863], [10.117, 4.784, 8.283], [3.852, 3.66, 6.571], [1.049, 8.034, 7.626], [4.559, 8.609, 10.425], [8.272, 7.332, 5.559], [5.706, 0.946, 8.129], [7.136, 2.226, 9.753], [0.336, 10.144, 9.147], [5.2, 6.271, 7.185], [8.322, 10.027, 5.364], [3.523, 3.583, 8.131], [0.724, 0.994, 9.93], [4.416, 3.743, 12.615], [4.733, 4.011, 14.172], [9.0, 9.535, 11.73], [2.605, 4.09, 5.658], [10.39, 8.672, 8.562], [1.716, 0.758, 11.215], [9.194, 6.97, 12.242], [7.095, 2.535, 11.342], [7.536, 10.12, 11.487], [9.782, 3.377, 10.986], [1.323, 4.971, 6.033], [8.034, 4.657, 5.756], [4.728, 7.453, 6.179], [4.507, 6.543, 8.633], [7.152, 0.854, 8.88], [3.943, 8.838, 6.475], [2.634, 6.937, 10.183], [4.949, 4.838, 6.481], [9.991, 4.548, 9.861], [9.481, 3.463, 7.579], [6.614, 1.457, 5.683], [8.233, 0.871, 7.661], [0.058, 4.29, 5.293], [7.317, 10.11, 9.866], [5.754, 3.216, 11.879], [3.748, 7.791, 9.307], [1.112, 4.947, 7.661], [1.286, 8.006, 6.014], [9.939, 1.851, 10.442], [3.741, 2.001, 10.175], [4.82, 10.1, 6.048], [6.773, 6.34, 7.446], [8.31, 3.558, 11.622], [10.077, 7.847, 9.925], [9.26, 3.594, 5.962], [5.319, 1.043, 6.538], [2.733, 2.96, 9.336], [2.214, 4.235, 10.176], [3.21, 1.322, 11.555], [9.29, 6.03, 7.644], [9.034, 8.709, 5.935], [0.013, 8.662, 5.285], [8.076, 6.075, 6.562], [2.578, 8.879, 5.625], [1.52, 6.485, 5.536], [8.101, 0.973, 6.038], [6.408, 9.194, 12.154], [2.588, 5.545, 11.048], [9.905, 8.215, 11.507], [0.799, 8.549, 12.23], [3.565, 8.89, 8.054], [4.25, 2.17, 6.142], [4.148, 0.117, 12.06], [7.364, 1.113, 12.082], [6.964, 5.437, 23.949], [2.576, 1.437, 20.485], [4.252, 5.674, 24.049], [4.816, 8.985, 20.404], [6.003, 9.061, 18.747], [2.635, 6.617, 21.041], [7.056, 0.336, 16.902], [4.368, 1.772, 24.089], [8.276, 0.323, 24.091], [0.77, 9.815, 14.275], [2.785, 7.642, 17.105], [9.524, 8.89, 20.061], [2.624, 2.997, 18.703], [7.033, 7.365, 23.263], [1.47, 3.63, 22.48], [5.33, 7.387, 24.482], [0.05, 3.555, 24.068], [8.515, 10.544, 19.352], [9.493, 3.394, 16.668], [4.174, 5.455, 20.31], [2.966, 8.938, 19.447], [2.375, 0.255, 18.745], [8.418, 1.378, 21.712], [7.791, 3.99, 20.939], [9.626, 9.145, 23.884], [0.05, 5.046, 21.957], [9.257, 5.543, 20.279], [4.284, 0.668, 18.476], [0.405, 0.296, 15.943], [8.092, 8.123, 24.656], [8.379, 6.247, 22.118], [9.242, 5.174, 23.643], [5.759, 2.021, 22.656], [9.693, 1.455, 20.135], [2.782, 2.181, 23.007], [4.962, 5.462, 22.234], [0.442, 10.395, 20.63], [2.398, 5.087, 23.486], [3.047, 10.564, 24.248], [8.551, 9.078, 22.174], [6.454, 3.943, 22.501], [5.977, 0.189, 20.682], [3.431, 9.584, 21.944], [5.568, 3.952, 20.286], [10.325, 6.834, 24.129], [4.241, 9.001, 23.718], [6.271, 0.634, 18.68], [7.648, 3.837, 17.218], [4.699, 3.722, 24.564], [5.56, 10.582, 24.209], [8.087, 3.362, 23.547], [9.909, 3.39, 19.52], [2.766, 3.833, 20.86], [1.59, 7.272, 19.266], [3.844, 8.828, 15.332], [9.453, 1.866, 23.426], [9.181, 10.109, 16.221], [0.274, 0.417, 24.036], [7.372, 5.001, 18.902], [6.778, 7.285, 18.107], [6.896, 0.182, 22.583], [0.849, 3.705, 18.098], [5.361, 7.025, 20.029], [2.945, 7.415, 23.944], [1.755, 0.285, 22.515], [0.169, 7.295, 20.83], [1.362, 6.892, 22.737], [5.867, 8.836, 22.316], [0.361, 2.021, 21.905], [7.602, 8.486, 16.815], [0.904, 8.861, 22.852], [0.425, 5.58, 18.844], [6.651, 5.343, 14.454], [8.505, 6.761, 14.516], [2.111, 7.897, 14.061], [3.201, 5.918, 18.515], [1.173, 3.885, 16.15], [1.424, 5.753, 12.164], [3.766, 6.714, 17.52], [7.673, 5.802, 16.556], [7.914, 9.8, 16.631], [0.672, 1.322, 17.999], [5.856, 4.296, 14.876], [0.094, 3.139, 15.788], [10.138, 5.324, 13.656], [0.502, 4.903, 12.667], [6.22, 3.534, 15.951], [8.391, 7.271, 19.471], [6.904, 3.87, 19.776], [3.416, 8.29, 14.147], [7.08, 2.663, 18.873], [0.363, 8.667, 18.603], [1.187, 8.781, 13.521], [2.73, 2.714, 20.034], [7.61, 5.998, 15.188], [0.123, 2.025, 15.048], [0.346, 3.64, 12.166], [2.236, 9.924, 16.752], [9.272, 6.363, 13.463], [4.226, 8.19, 13.065], [2.955, 8.817, 16.37], [5.045, 6.675, 17.19]]}, "run_times": ["melt and quench of 2 cells with the learned potential PET-MAD, 64 runs (174 atoms): 2,327 to 4,877 s each on 4 vCPUs (AMD EPYC, Intel Xeon).", "r²SCAN relaxation, 128 runs (174 atoms): 106 to 581 s each on 16 vCPUs (AMD EPYC, Intel Xeon).", "HSE06 single point, 4 runs (174 atoms): 406 to 969 s each on 16 vCPUs (AMD EPYC, Intel Xeon)."]}